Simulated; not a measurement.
{"formula": "C12H14CuN4O4", "space_group": "P2_1", "property": "refractive index and optical absorption", "method": {"name": "r²SCAN+rVV10 by independent particles, moved to HSE06's gap, without excitons, local fields, phonons or spin–orbit coupling", "program": "dft", "known_error": "We have no test on magnets, and in our tests on 54 other crystals with direct gaps over 1.2 eV, it missed the refractive index measured below the gap by 3% on average."}, "notes": ["In a magnet one shift for all transitions is crude, and those within an ion's own shell, which colour many such crystals, are missing. Local fields would lower the index and the absorption most for light polarised perpendicular to its layers. In our tests on four layered semiconductors, that index less the one within the layers was 0.2 to 0.6 too high, so a large birefringence may be half the real one, and a small one many times too small or of the wrong sign.", "The onsets share the error of HSE06's gap. In our tests on nine magnetic oxides of copper, HSE06's gap was always wider than the measured one, by 1.4 eV on average.", "The remaining notes are on the crystal's structure and ground state.", "r²SCAN binds monovalent Cu in oxides too weakly against divalent Cu and the metal, by about 0.1 eV for each Cu atom in our test against measurement. So it makes Cu₂O unstable against CuO and Cu, though the real one is stable.", "Without a U, the gap in r²SCAN+rVV10 of a compound with moments on an open d shell can be several times too narrow.", "r²SCAN+rVV10 can choose the wrong magnetic order, or give one to a crystal that really has none."], "caution": "Some of these results are doubtful; see the notes after them.", "structure": {"cell": {"a": 7.416, "b": 9.411, "c": 9.482, "beta": 89.95}, "sites": [["Cu", "2a", 0.2348, 0.0023, 0.2477], ["C", "2a", 0.0009, 0.1918, 0.7074], ["C", "2a", 0.098, 0.6798, 0.7937], ["C", "2a", 0.0882, 0.497, 0.9336], ["C", "2a", 0.1801, 0.0732, 0.5188], ["C", "2a", 0.191, 0.158, 0.656], ["C", "2a", 0.2442, 0.5671, 0.9617], ["C", "2a", 0.2708, 0.4046, 0.5657], ["C", "2a", 0.329, 0.9117, 0.9799], ["C", "2a", 0.3902, 0.7913, 0.8795], ["C", "2a", 0.414, 0.4927, 0.5878], ["C", "2a", 0.4534, 0.841, 0.7361], ["C", "2a", 0.4615, 0.3035, 0.7122], ["O", "2a", 0.1276, 0.9485, 0.5275], ["O", "2a", 0.2595, 0.8654, 0.0942], ["O", "2a", 0.223, 0.1368, 0.4045], ["O", "2a", 0.3567, 0.0376, 0.95], ["N", "2a", 0.0026, 0.0679, 0.1716], ["N", "2a", 0.2497, 0.6817, 0.8726], ["N", "2a", 0.3033, 0.2851, 0.6448], ["N", "2a", 0.4675, 0.929, 0.3198], ["H", "2a", 0.005, 0.2371, 0.8128], ["H", "2a", 0.067, 0.7568, 0.7127], ["H", "2a", 0.067, 0.7656, 0.364], ["H", "2a", 0.0762, 0.5932, 0.2875], ["H", "2a", 0.0356, 0.4017, 0.9806], ["H", "2a", 0.1497, 0.4161, 0.5041], ["H", "2a", 0.2572, 0.0907, 0.734], ["H", "2a", 0.3416, 0.8697, 0.6674], ["H", "2a", 0.3524, 0.5475, 0.0347], ["H", "2a", 0.4391, 0.5965, 0.5443], ["H", "2a", 0.5344, 0.7598, 0.6847], ["H", "2a", 0.5023, 0.7397, 0.9348], ["H", "2a", 0.4826, 0.7265, 0.2161], ["H", "2a", 0.4615, 0.4345, 0.2507]], "relaxed_in": "r²SCAN+rVV10", "starting_structure": "a measured one from the Crystallography Open Database"}, "values": {"refractive_index_at_long_wavelengths": 1.65, "electronic_permittivity": 2.73, "refractive_index_at_589_nm": 1.68, "refractive_index_at_589_nm_by_polarisation": {"at 44° from c": 1.61, "at 44° from a": 1.7, "along b": 1.71}, "birefringence_at_long_wavelengths": 0.092, "birefringence_at_589_nm": 0.096, "abbe_number": 38, "onset_of_direct_absorption_at_1_per_μm_eV": 4.0, "onset_above_band_gap_eV": 0.08, "onset_of_direct_absorption_at_10_per_μm_eV": 5.26, "direct_absorption_at_589_nm_per_μm": 0, "efficiency_of_an_ideal_solar_cell_0.5_μm_thick_by_direct_absorption_percent": 0.0}, "ground_state": {"method": "r²SCAN+rVV10", "program": "dft", "energy_above_hull_meV_per_atom": 204, "magnetic_order": "ferromagnetic", "kind_of_order_is_decided_in_this_method": false}, "notes_on_the_results": {"notes": ["Every transition is moved up by 1.57 eV, which makes the least direct gap 4.00 eV, as in HSE06. The band gap in HSE06 is 3.92 eV, and without a phonon or the flip of a spin nothing is absorbed between the two.", "The transition across r²SCAN+rVV10's least direct gap, at Γ, is forbidden or nearly so: its Kane energy 2|p|²/m is under 0.01 eV. The first transition at that point whose mean Kane energy is 1 eV or more lies 2.68 eV higher.", "Some polarisation reaches 1 per μm at 4.00 eV, but from 4.57 to 4.78 eV none does, and only at 4.90 eV do they all. The first polarisation lies at 6° from c and the last at 9° from a, 75° apart. In between, the strongest absorption falls back to 0.01 per μm, at 4.64 eV.", "Up to 11 eV, the mean ε₂, smoothed by 0.1 eV, has peaks of 1.1 at 5.4 eV, 3.8 at 6.8 eV, 3.4 at 7.9 eV and 1.4 at 9.8 eV.", "A weaker band lies below the main absorption, and the onset at 1 per μm may be either's.", "The remaining notes are on the crystal's structure and ground state.", "Its volume ends 7% smaller and its cell's b ends 6% shorter than in the measured structure from which it began. The calculation leaves out thermal and zero-point expansion.", "The magnetic order is undecided, since the lowest states are too close to rank with confidence. The spins lie 7.4 Å or more apart and hardly couple, so they would be paramagnetic at all but the lowest temperatures."]}, "run_times": {"this_property": ["HSE06 single point with band energies (70 atoms, 12 k-points, bands at 8 k-points, spin-polarised): 99 s on 32 vCPUs (AMD EPYC).", "r²SCAN+rVV10 single point with independent-particle optics (70 atoms, 60 k-points, 290 bands, k·p interpolation between the k-points, spin-polarised): 4.6 min on 16 vCPUs (AMD EPYC).", "r²SCAN+rVV10 single point with independent-particle optics (70 atoms, 60 k-points, 1 k-point for the optics, 90 empty bands, spin-polarised): 3.5 min on 16 vCPUs (AMD EPYC).", "Together these used 3.0 vCPU-hours."]}}